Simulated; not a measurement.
{"formula": "Ni5Pt", "space_group": "Amm2", "property": "relaxed structure and formation energy", "method": {"name": "r²SCAN", "program": "dft", "known_error": "On magnetic metals in our tests, it missed measured formation enthalpies by 0.08 eV per atom and volumes by 2% on average. Its competing phases and elements may have used any of our builds. Put on one zero, their energies agreed within 0.13 meV per atom in nine of ten, but about one magnetic run in fifty ended in another state."}, "notes": ["A learned potential took the relaxation's first steps, and DFT finished it. No distortion of lower symmetry was looked for, except any that an order of spins or orbitals brings, so the crystal may be unstable against one.", "The values with spin–orbit coupling rest on a further run, with no atom moved and the spins started along c. All the others leave it out.", "The hull is built from a list of measured and predicted phases of these elements, in the same method. Most of those were relaxed by a learned potential and then loosely by DFT, which in a few left the potential's cell as it was.", "In our tests the cohesive energies of 22 transition metals missed by 0.4 eV per atom on average, and a compound carries its elements' errors in proportion.", "The states at the Fermi level are averaged over about 0.1 eV.", "A label such as Ni1 counts that element's sites, in the structure's order.", "The formation energy is relative to ferromagnetic fcc Ni and fcc Pt.", "r²SCAN can give a metal moments that are too large, or that the real one lacks, and can choose the wrong order."], "values": {"formation_energy_eV_per_atom": 0.021, "energy_above_hull_meV_per_atom": 81, "cohesive_energy_eV_per_atom": 4.8, "band_gap_eV": 0.0, "states_at_fermi_level_per_eV_per_atom": 1.27, "unenhanced_sommerfeld_coefficient_mJ_per_K2_per_mol_of_atoms": 2.99, "density_g_per_cm3": 11.71, "volume_Å3_per_atom": 11.55, "magnetic_order": "ferromagnetic", "kind_of_order_is_decided_in_this_method": true, "net_moment_μB_per_formula_unit": 4.14, "formation_energy_with_spin_orbit_eV_per_atom": 0.021, "band_gap_with_spin_orbit_eV": 0.0, "states_at_fermi_level_with_spin_orbit_per_eV_per_atom": 1.32, "dimensions_of_bonding": 3, "is_polar": true, "nearest_neighbours_Å": {"Ni–Ni": 2.39, "Ni–Pt": 2.55}, "neighbours": {"Ni1": "10 Ni at 2.45 to 2.60 Å and 2 Pt at 2.58 Å [anticuboctahedron]", "Ni2": "8 Ni at 2.50 to 2.60 Å and 4 Pt at 2.55 Å [anticuboctahedron]", "Ni3": "12 Ni at 2.45 to 2.58 Å [anticuboctahedron]", "Ni4": "10 Ni at 2.39 to 2.58 Å and 2 Pt at 2.58 Å [anticuboctahedron]", "Ni5": "10 Ni at 2.39 to 2.58 Å and 2 Pt at 2.58 Å [anticuboctahedron]", "Pt": "10 Ni (4 at 2.55 and 6 at 2.58 Å) and 2 Pt at 2.58 Å [anticuboctahedron]"}, "lowest_mixture_of_other_formulas": [{"formula": "Ni3Pt", "space_group": "Pm-3m", "share_of_atoms": 0.667, "formation_energy_eV_per_atom": -0.09, "structure_is_from": "the Materials Project"}, {"formula": "Ni", "share_of_atoms": 0.333}], "energy_above_that_mixture_meV_per_atom": 81}, "structure": {"cell": {"a": 4.144, "b": 2.582, "c": 12.954}, "sites": [["Ni", "2a", 0, 0, 0], ["Ni", "2a", 0, 0, 0.3257], ["Ni", "2a", 0, 0, 0.6606], ["Ni", "2b", 0.5, 0, 0.2098], ["Ni", "2b", 0.5, 0, 0.5547], ["Pt", "2b", 0.5, 0, 0.8819]], "relaxed_in": "r²SCAN", "before_relaxation": {"source": "a calculated one from the Alexandria database", "space_group": "Amm2", "cell": {"a": 4.161, "b": 2.607, "c": 13.131}, "sites": [["Ni", "2a", 0, 0, 0], ["Ni", "2a", 0, 0, 0.323], ["Ni", "2a", 0, 0, 0.6608], ["Ni", "2b", 0.5, 0, 0.2099], ["Ni", "2b", 0.5, 0, 0.5532], ["Pt", "2b", 0.5, 0, 0.8821]]}}, "notes_on_the_results": {"notes": ["Another structure of this formula, one from Alexandria in space group Cmmm, lies 73 meV per atom below the crystal. That structure has a formation energy of −0.052 eV per atom and 11.4 Å³ per atom, and is listed with 6 atoms in its primitive cell. On its own mesh of k-points, that structure's gap is zero in r²SCAN."]}, "run_times": {"relaxation_and_ground_state": ["The learned potential PET-OMat, first guess at the structure, which DFT may not use (6 atoms): 15 s on 4 vCPUs (AMD EPYC).", "r²SCAN single point, 16 runs (6 atoms): from 15 s (120 k-points, spin-polarised) to 65 s (1,260 k-points, spin-polarised) on 4 vCPUs (AMD EPYC), summing to 8.4 min.", "r²SCAN relaxation, 2 runs (6 atoms, spin-polarised): 17 s (560 k-points, 6 steps) and 31 s (1,260 k-points, 4 steps) on 16 vCPUs (AMD EPYC).", "r²SCAN relaxation (6 atoms, 560 k-points, 6 steps): 21 s on 4 vCPUs (AMD EPYC).", "r²SCAN single point with band energies (6 atoms, 1,260 k-points, bands at 490 k-points, spin-polarised): 23 s on 16 vCPUs (AMD EPYC).", "r²SCAN single point with density of states (6 atoms, 288 k-points, 2,304-point k-mesh for the density of states, spin-polarised): 26 s on 16 vCPUs (AMD EPYC).", "r²SCAN+SOC single point with density of states (6 atoms, 288 k-points, 2,304-point k-mesh for the density of states): 47 s on 16 vCPUs (AMD EPYC).", "Together these used 75 vCPU-minutes."]}}